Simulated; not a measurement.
{"film": "amorphous Ge₂As₃Se₅", "guest": "Ti", "charge": "+1", "method": "Plane-wave PAW DFT in our DFT code, at Γ, in fixed periodic cells with one added atom of the guest. Many starts were proposed by a learned potential, and r²SCAN found every structure here, with a cutoff of 330 eV, coarse grids and a held total spin. Energies are single points at those structures, with a free spin and the program's search for lower electronic states, in r²SCAN, r²SCAN+rVV10 and PBEsol at 570 eV, and in HSE06 and DD-PBE0 at 510 eV. (The cutoffs are smooth, and the program's warnings quote their upper ends, 10% higher.) Another method may prefer another site, spin or path than r²SCAN's. DD-PBE0 is PBE0 with 1/ε∞ of exact exchange, here 0.14. A full shell with a wide gap was tested for a magnetic state only in r²SCAN. There is no spin–orbit coupling, and no thermal or zero-point term. A cell's highest filled and lowest empty Kohn–Sham levels are given where they lie at the guest, shifted for its images, which can put them outside the gap.", "cells": "The film is modelled by 6 periodic cells, with no surface, which were chosen from 10 for a low energy and a wide gap. First a learned NEP potential quenched them from the melt at a median rate of about 0.5 K/ps under 0.3 GPa, and the learned PET-MAD-S 1.6 annealed those. r²SCAN, in an earlier build of our DFT code, then aged each by keeping whichever of over 100 local disturbances lowered it, and r²SCAN+rVV10 relaxed it to zero stress. This record uses 2 of them.", "check_against_measurements": "This film and charge haven't been checked. In the method's main check, which it missed, singly charged ions' barriers in SiO₂ and As₂Se₃ were about a quarter too low. Six looser comparisons were from 56% too low to 31% too high, and four disputed or doubtful measurements were missed by factors of 2 to 9.", "known_errors": "Cells' barriers scatter by a median 21% of their mean. A missed chain leaves a barrier too high, and a missed site too low. Searched twice as hard from another seed, 11 barriers under 2.8 eV moved by a mean of 7% (37% at worst). Higher ones are usually too high: 11 moved by a mean of 12% (39% at worst), mostly downwards. The RPA, at r²SCAN's structures, differed from 113 full shells' barriers by a mean of 4%, and VASP's r²SCAN from 14 barriers by 1%. In cells four times as large, 9 barriers at charge +1 moved by a mean of 1.4%, and 3 other saddles weren't found again. Real films have rarer and deeper traps, and other defects, than a few small cells do.", "film_alone": {"atoms_in_a_cell": {"As": 30, "Ge": 20, "Se": 50}, "density_g_per_cm3": 4.48, "r²SCAN_permittivity_at_Γ_as_a_median_of_three_cells": {"static": 9.21, "optical": 6.99}, "gap_at_Γ_eV": {"r²SCAN": 1.32, "r²SCAN+rVV10": 1.31, "PBEsol": 1.06, "HSE06": 1.78, "DD-PBE0": 1.85}, "flaws_summed_over_these_cells": {"As with 4 bonds": 1, "Ge with 3 bonds": 2, "Ge with 2 bonds": 2, "Se with 3 bonds": 3, "Se with 1 bonds": 2}}, "definitions": "A cell's barrier is the highest top on the lowest chain of hops found that takes the guest from its lowest site to a site at least 10 Å away, and counts from the lowest site. The search, in r²SCAN, pulled the guest from the low sites in many directions, ran elastic bands between some of them, converged the saddles that mattered, and relaxed to both sides of each. The other methods were run only at the first site and r²SCAN's one or two highest tops, so they can miss their own highest. It's that atom's own barrier, with no field and no other defect. The charge is the whole cell's, and the barrier has no correction for its images. The film's strain energy is that of its atoms as they stand, with the guest taken away, over the untouched film. Its lasting change compares the last site with the first, each emptied and relaxed. Two of the film's atoms count as bonded up to 0.33 Å over their covalent radii's sum, unless both are Si, Ge, B or P and they share two or more N, O or C neighbours. A bond is listed as broken or made only if their distance also changes by over 0.5 Å, and a metal's contacts with metals, Si or Ge aren't listed.", "this_charge's_mean_energy_over_the_stablest_at_mid-gap_eV": {"r²SCAN": 0.37, "HSE06": 0.13}, "mean_barrier_eV": {"r²SCAN": 1.69, "r²SCAN+rVV10": 1.67, "PBEsol": 1.7, "HSE06": 1.86, "DD-PBE0": 1.72}, "methods_spread_percent_of_r²SCAN's": 11, "methods_agree_on_the_cells'_order": false, "rates": {"about": "log₁₀ of the rate a second of such a move, from each method's mean barrier, with an assumed prefactor of 10¹³ a second, no field, and the film and the charge unchanged. An error of 0.2 eV is 1.5 powers of ten at 400 °C.", "100 °C": {"r²SCAN": -9.8, "r²SCAN+rVV10": -9.6, "PBEsol": -10.0, "HSE06": -12.1, "DD-PBE0": -10.2, "r²SCAN's_slowest_and_fastest_cells": [-10.4, -9.1]}, "400 °C": {"r²SCAN": 0.3, "r²SCAN+rVV10": 0.5, "PBEsol": 0.3, "HSE06": -0.9, "DD-PBE0": 0.1, "r²SCAN's_slowest_and_fastest_cells": [0.0, 0.7]}}, "by_cell": {"cell 1": {"search": "5 paths that a learned potential proposed, 110 pulls (35 of them drawing together atoms of the film that had lost a bond) and 4 bands met 134 sites and 19 converged saddles, in 11,271 force calls, of which the last 4,328 gained little or nothing.", "barrier_eV": {"r²SCAN": 1.64, "r²SCAN+rVV10": 1.62, "PBEsol": 1.85, "HSE06": 1.7, "DD-PBE0": 1.68}, "r²SCAN": {"lowest_site": {"film's_bonds_changed": {"broken": {"As–Se": 2, "Ge–Se": 1}, "made": {"As–Se": 1, "Ge–Se": 1}}, "neighbours_Å": "Se 2.45, Se 2.64, As 2.65, Se 2.67, Se 2.69, Se 2.72", "guest's_Bader_charge_e": 1.53, "cell's_moment_μB": 1.0, "guest's_Hirshfeld_moment_μB": 0.82, "highest_filled_level": {"over_the_film's_valence_edge_eV": 0.37, "share_on_the_guest": 0.61}, "film's_strain_energy_eV": 2.18, "atoms_within_3.6_Å_of_the_guest_xyz": "Se -1.41 0.22 -1.99; Se 2.04 1.15 1.21; As 2.27 0.79 -1.13; Se -0.83 -1.55 2.02; Se 1.29 -2.24 -0.75; Se -1.71 1.76 1.17; Ge -0.10 -1.59 -2.64; Ge -2.79 -0.24 1.78"}, "highest_top": {"distance_from_the_lowest_site_Å": 9.4, "film's_bonds_changed_since_then": {"broken": {"As–Se": 3, "Ge–Se": 1}, "made": {"As–Se": 2, "Ge–Se": 1}}, "neighbours_Å": "Se 2.33, Se 2.58, As 2.66, Ge 2.67", "guest's_Bader_charge_e": 1.48, "cell's_moment_μB": 1.0, "guest's_Hirshfeld_moment_μB": 1.03, "lowest_empty_level": {"over_the_film's_valence_edge_eV": 0.83, "share_on_the_guest": 0.44}, "film's_strain_energy_eV": 2.35, "atoms_within_3.6_Å_of_the_guest_xyz": "Se -2.21 -0.34 -0.66; Se 0.81 2.19 -1.08; As 2.42 -1.01 0.46; Ge -1.12 -2.34 0.62; As 1.92 0.86 -2.80; As 2.25 2.58 0.87"}, "hops": [{"top_eV": 0.94, "neighbours_at_the_top_Å": "Se 2.42, Se 2.57, As 2.61, Se 2.75, Se 3.08, Se 3.10", "next_site_eV": 0.31, "neighbours_there_Å": "Se 2.42, Se 2.58, Se 2.60, As 2.63, Se 2.74", "guest_moves_Å": 2.6, "film's_largest_move_Å": 1.6, "lesser_sites_passed": 4}, {"top_eV": 1.56, "neighbours_at_the_top_Å": "Se 2.47, Se 2.48, As 2.53, Se 2.54, As 2.74, As 3.21", "next_site_eV": 0.32, "neighbours_there_Å": "Se 2.40, Se 2.45, As 2.62, Se 2.67, As 2.83, Ge 3.13", "guest_moves_Å": 5.2, "film's_largest_move_Å": 2.0, "lesser_sites_passed": 6}, {"top_eV": 1.12, "neighbours_at_the_top_Å": "Se 2.42, Se 2.54, Se 2.57, Se 2.60, As 2.83, As 3.06", "next_site_eV": 0.6, "neighbours_there_Å": "Se 2.43, Se 2.59, Se 2.63, As 2.66, Se 2.66, As 2.75", "guest_moves_Å": 1.9, "film's_largest_move_Å": 1.8, "lesser_sites_passed": 3}, {"top_eV": 1.28, "neighbours_at_the_top_Å": "Se 2.46, As 2.59, Se 2.68, Se 2.68, Se 2.74, Se 3.30", "next_site_eV": 0.51, "neighbours_there_Å": "Se 2.48, Se 2.48, Se 2.61, Se 2.67, Se 2.72, Se 3.08", "guest_moves_Å": 2.3, "film's_largest_move_Å": 2.0, "lesser_sites_passed": 5}, {"top_eV": 1.19, "neighbours_at_the_top_Å": "Se 2.37, Se 2.55, Se 2.62, Se 2.80, Ge 3.03, Se 3.19, As 3.34", "next_site_eV": 0.58, "neighbours_there_Å": "Se 2.33, Se 2.66, Se 2.69, As 2.70, Se 2.76, As 3.11", "guest_moves_Å": 2.9, "film's_largest_move_Å": 2.4, "lesser_sites_passed": 2}, {"top_eV": 1.64, "neighbours_at_the_top_Å": "Se 2.33, Se 2.58, As 2.66, Ge 2.67", "next_site_eV": 0.99, "neighbours_there_Å": "Se 2.35, As 2.54, Se 2.56, As 2.69, As 2.74, Ge 3.10", "guest_moves_Å": 2.6, "film's_largest_move_Å": 1.0}], "film's_bonds_changed_at_the_end": {"broken": {"As–Se": 2, "Ge–Se": 1}, "made": {"As–Se": 2, "Ge–Se": 1}}, "lasting_change_in_the_film_eV": 1.09}}, "cell 2": {"search": "7 paths that a learned potential proposed, 223 pulls (70 of them drawing together atoms of the film that had lost a bond) and 17 bands met 214 sites and 36 converged saddles, in 20,479 force calls, of which the last 4,119 gained little or nothing.", "barrier_eV": {"r²SCAN": 1.74, "r²SCAN+rVV10": 1.72, "PBEsol": 1.54, "HSE06": 2.02, "DD-PBE0": 1.75}, "r²SCAN": {"lowest_site": {"film's_bonds_changed": {"broken": {"As–Se": 2, "As–As": 1, "Ge–Se": 3, "Se–Se": 1}, "made": {"As–Se": 3, "As–Ge": 1, "Ge–Se": 2}}, "neighbours_Å": "Se 2.41, Se 2.52, Se 2.57, Se 2.65, As 2.67, Ge 2.91", "guest's_Bader_charge_e": 1.54, "cell's_moment_μB": 1.0, "guest's_Hirshfeld_moment_μB": 0.76, "highest_filled_level": {"over_the_film's_valence_edge_eV": 0.03, "share_on_the_guest": 0.52}, "film's_strain_energy_eV": 2.35, "atoms_within_3.6_Å_of_the_guest_xyz": "Se -0.95 2.12 0.64; Se -1.52 -1.74 0.99; Se 1.55 1.01 -1.79; Se 1.17 -2.35 -0.34; As -1.43 -0.65 -2.16; Ge 2.50 0.93 1.17"}, "highest_top": {"distance_from_the_lowest_site_Å": 5.0, "film's_bonds_changed_since_then": {"broken": {"As–As": 1, "As–Se": 3, "As–Ge": 1, "Ge–Se": 3}, "made": {"As–Se": 2, "As–As": 1, "Ge–Se": 3, "Se–Se": 1}}, "neighbours_Å": "Se 2.44, As 2.59, Se 2.63, As 2.63, Ge 2.68, Se 2.72, Se 3.20", "guest's_Bader_charge_e": 1.5, "cell's_moment_μB": 1.0, "guest's_Hirshfeld_moment_μB": 0.41, "lowest_empty_level": {"over_the_film's_valence_edge_eV": 0.05, "share_on_the_guest": 0.15}, "film's_strain_energy_eV": 2.67, "atoms_within_3.6_Å_of_the_guest_xyz": "Se -1.76 -1.18 1.20; As 2.10 1.40 -0.58; Se -1.03 0.10 -2.42; As 1.39 -2.05 0.90; Ge 0.49 1.17 2.37; Se -2.33 1.09 0.90; Se 1.50 -2.40 -1.48; As -0.79 -2.35 -2.28"}, "hops": [{"top_eV": 0.73, "neighbours_at_the_top_Å": "Se 2.42, Se 2.52, Se 2.57, Se 2.65, As 2.68, Ge 2.89", "next_site_eV": 0.26, "neighbours_there_Å": "Se 2.41, Se 2.49, Se 2.65, As 2.65, Se 2.68, Ge 2.84", "guest_moves_Å": 0.1, "film's_largest_move_Å": 1.5}, {"top_eV": 0.94, "neighbours_at_the_top_Å": "Se 2.53, Se 2.57, Se 2.71, As 2.72, As 2.90, Se 3.00, Ge 3.28, Se 3.35", "next_site_eV": 0.33, "neighbours_there_Å": "Se 2.40, Se 2.50, As 2.54, Se 2.63, Se 2.69, As 2.85, As 3.10", "guest_moves_Å": 1.8, "film's_largest_move_Å": 1.6, "lesser_sites_passed": 1}, {"top_eV": 1.74, "neighbours_at_the_top_Å": "Se 2.44, As 2.59, Se 2.63, As 2.63, Ge 2.68, Se 2.72, Se 3.20", "next_site_eV": 1.06, "neighbours_there_Å": "Ge 2.53, Se 2.55, Se 2.65, As 2.67, Se 2.68, Se 2.72, Se 3.31", "guest_moves_Å": 4.8, "film's_largest_move_Å": 1.3, "lesser_sites_passed": 5}, {"top_eV": 1.45, "neighbours_at_the_top_Å": "Se 2.49, Se 2.53, Ge 2.56, Se 2.69, As 2.70, Se 2.74, Se 3.16", "next_site_eV": 0.92, "neighbours_there_Å": "Se 2.42, Se 2.55, Se 2.60, Se 2.72, As 2.87, Se 2.96", "guest_moves_Å": 0.9, "film's_largest_move_Å": 0.9, "lesser_sites_passed": 1}, {"top_eV": 1.44, "neighbours_at_the_top_Å": "Se 2.35, Se 2.45, Se 2.47, As 2.75", "next_site_eV": 0.7, "neighbours_there_Å": "Se 2.44, Se 2.48, Se 2.49, As 2.58, Se 2.65", "guest_moves_Å": 3.2, "film's_largest_move_Å": 2.0, "lesser_sites_passed": 4}, {"top_eV": 1.1, "neighbours_at_the_top_Å": "Se 2.44, Se 2.47, Se 2.58, As 2.61, Se 2.86, Se 3.33, Se 3.39", "next_site_eV": 0.62, "neighbours_there_Å": "Se 2.40, Se 2.44, Se 2.46, As 2.55, Se 2.57, As 3.04", "guest_moves_Å": 2.1, "film's_largest_move_Å": 1.2, "lesser_sites_passed": 1}], "film's_bonds_changed_at_the_end": {"broken": {"As–Se": 5, "As–Ge": 1, "Ge–Se": 2}, "made": {"As–Se": 3, "As–As": 2, "Ge–Se": 4}}, "lasting_change_in_the_film_eV": 0.95}}}, "doubts": ["Some of these results are doubtful; see the notes after them."], "notes_on_the_results": {"doubts": ["At the lowest site in cell 1, the guest binds to or undoes a flaw of the cell's own (Se with 3 bonds), which may hold some of the charge, and may be rarer in a real film.", "In cell 1 the guest leaves the film damaged, so a lower way probably exists, which may be a collective one.", "At the lowest site in cell 2, the guest binds to or undoes a flaw of the cell's own (Ge with 3 bonds, Se with 1 bonds, Se with 3 bonds), which may hold some of the charge, and may be rarer in a real film.", "In cell 2 the guest leaves the film damaged, so a lower way probably exists, which may be a collective one."]}, "run_times": ["further relaxations at one charge, in r²SCAN at the searches' cutoff, in our DFT code, 2 runs (101 atoms): 391 to 402 s each on one H100.", "a stretch of the search for hops, in r²SCAN at the searches' cutoff, in our DFT code, 5 runs (101 atoms): 908 to 1,809 s each on one H100.", "searches for saddles and their ends with a learned potential, and not DFT, 4 runs (101 atoms): 427 to 566 s each on one shared H100.", "saddles from proposed paths, in r²SCAN at the searches' cutoff, in our DFT code, 2 runs (101 atoms): 683 to 885 s each on one H100.", "single points in r²SCAN, with the search for lower states, in our DFT code, 8 runs (100 to 101 atoms): 484 to 3,368 s each on 8 vCPUs (AMD EPYC 9755).", "single points in r²SCAN, then r²SCAN+rVV10, then PBEsol, with the search for lower states, in our DFT code, 5 runs (101 atoms): 539 to 953 s each on 8 vCPUs (AMD EPYC 9755).", "single points in HSE06, then DD-PBE0, with the search for lower states, in our DFT code, 5 runs (101 atoms): 48 to 63 s each on one H100.", "relaxations of the film with the guest taken out, in r²SCAN at the searches' cutoff, in our DFT code, 2 runs (100 atoms): 1,032 to 2,189 s each on 4 vCPUs (AMD EPYC 9755).", "bands that could complete a lower chain, in r²SCAN at the searches' cutoff, in our DFT code, 2 runs (101 atoms): 111 to 122 s each on one H100."]}